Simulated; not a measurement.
{"formula": "NaGeCl3", "space_group": "P2_1/c", "property": "spin–orbit splittings at the band edges", "method": {"name": "r²SCAN with spin–orbit coupling", "program": "dft", "known_error": "In our tests on 11 semiconductors with no atom heavier than tellurium, r²SCAN's split-off energies were typically 5% under the measured ones (in Carrier and Wei, arXiv:cond-mat/0403409), while its gaps are usually too narrow, and its spin splittings have had only one test against measurement (Sakano et al., arXiv:1205.3005)."}, "notes": ["The bands, and so the gap, were made self-consistent with spin–orbit coupling, with no atom moved.", "The crystal has an inversion, which with time reversal keeps every level twofold, so no band's spins are split.", "Coordinates of k are in the reciprocal axes of the conventional cell.", "The remaining notes are on the crystal's structure and ground state.", "The gap of a halide in r²SCAN+rVV10 is typically 25 to 35% too narrow, by our tests."], "structure": {"cell": {"a": 8.008, "b": 5.548, "c": 12.704, "beta": 105.01}, "sites": [["Na", "4e", 0.0994, 0.0629, 0.162], ["Ge", "4e", 0.3826, -0.0281, 0.8455], ["Cl", "4e", 0.1256, 0.5604, 0.1983], ["Cl", "4e", 0.2225, -0.0343, 0.9799], ["Cl", "4e", 0.3887, 0.1062, 0.334]], "relaxed_in": "r²SCAN+rVV10", "starting_structure": "a calculated one from the Alexandria database"}, "values": {"r²SCAN_gap_without_the_coupling_eV": 3.74, "r²SCAN_gap_with_the_coupling_eV": 3.73, "valence_top_at": "near k = (0.5, 0.48, −0.04)", "conduction_bottom_at": "near k = (0.04, 0.49, 0.23)", "valence_spin_splitting_meV": 0, "valence_spin_splitting_coefficient_α_eV_Å": 0, "conduction_spin_splitting_meV": 0, "conduction_spin_splitting_coefficient_α_eV_Å": 0}, "ground_state": {"method": "r²SCAN+rVV10", "program": "dft", "energy_above_hull_meV_per_atom": 28, "magnetic_order": "none"}, "notes_on_the_results": {"notes": ["Without the coupling, neither edge is a threefold level that lies clear of the other bands, so no split-off energy is given."]}, "run_times": {"this_property": ["r²SCAN single point (20 atoms, 18 k-points): 17 s on 4 vCPUs (Intel Xeon).", "r²SCAN single point (20 atoms, 80 k-points): 12 s on 16 vCPUs (Intel Xeon).", "r²SCAN single point with band energies, 6 runs (20 atoms, 18 k-points): from 7 s (bands at 51 k-points) to 41 s (bands at 80 k-points) on 16 vCPUs, summing to 2.0 min.", "r²SCAN+SOC single point with band energies (20 atoms, 18 k-points, with a search for the band edges over many further k-points): 1.8 min on 16 vCPUs (Intel Xeon).", "Together these used 65 vCPU-minutes."]}}